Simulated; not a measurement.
{"title": "The resistivity that dilute Cl adds to Hf2Si", "method": "Plane-wave PAW DFT in our DFT code, at 570 eV with a Fermi–Dirac smearing of 0.1 eV. In a small cell of 96 sites, r²SCAN relaxed each defect from one or more shaken starts with no symmetry, and the lowest end was searched for lower electronic and magnetic states in each functional but LAK, which is run without spin, and only where r²SCAN finds no moment. A moment that gains under 0.01 eV is dropped. That form, and up to two within 0.2 eV of it, were then relaxed with their symmetry held in a large cell of 192 sites at the crystal's own lattice, which chose between them. The resistivity is that of a lone defect in the infinite metal, to all orders in the large cell's self-consistent potential (on 3×3×3 k-points), and is averaged over its equivalent sites and orientations. One at.% is one defect for each 100 of the crystal's atoms. Between the sites, a separate search in that small cell began from the host's own relaxed interstitials, with the guest in the place of a neighbouring host atom. Up to five of its lowest new ends were further starts, and were ranked in the large cell too. One is taken if it's lower by about 0.02 eV or more. PBEsol, RPBE and LAK take the same structure, scaled to their own volume of the crystal. It's the cold, dilute limit, with no phonons, clusters or Kondo effect, and with no spin–orbit coupling unless that is named.", "our tests": "In our r²SCAN tests on about ten symmetric defects in six good metals, a denser mesh or a smearing of 0.04 eV changed the resistivity by at most 2%, and a cell of half the size by at most 4% (or 5% for one very weak scatterer). On 28 impurities' places, about twice as many fresh starts of the same kinds found nothing lower by more than about 0.01 eV, but other kinds of start often did. The functionals' spread is no bound on the error. Every guest between the sites also had a separate search, which began with it in a host atom's place. That found a lower form for about one in twelve, all in compounds, and their records give that form or tell of it. About half of all the guests between the sites also had a wider search in VASP, which led to a form lower than ours for about 4% of them, so some of the rest probably have one too. Where H, B, C, N, O, F, P, S, Cl or Ar stands for a host atom, it was also searched from farther off that site. That found a lower form or pair at about one site in five, as their records say. Other guests had that search only in a few roomy hosts. About 600 of the searched sites also had a wider search in VASP, which led to a still lower form or pair at about 4% of them, so some of the rest probably have one too.", "lab check": "This method passed its lab check on elemental metals. The main method differed from the measured residual resistivities of 67 solutes and vacancies, in 12 elemental metals, by 30% on average, where our limit for passing is 35%. The 6 vacancies were off by a factor of 1.6 on average (5 too high), and the 12 solutes in cobalt by a factor of 1.6 on average (11 too low). The worst was a magnetic solute, too low by a factor of 4.9 in r²SCAN, but within a quarter in three other functionals. The main method differed from 6 less certain values, among them Ru's only two, by a factor of 2.3 on average. We found no measurement for Rh, Ir or a compound.", "host": {"formula": "Hf2Si", "structure": "CuAl2 type", "space group": "I4/mcm (140)", "a, b and c in r²SCAN, Å": [6.556, 6.556, 5.174]}, "defects": [{"defect": "Cl between the sites", "the added resistivity in the dilute limit, in µΩ·cm per at.%, as a mean over directions": {"r²SCAN": 46.2, "PBEsol": 45.4, "RPBE": 43.9, "LAK": 40.2}, "the methods' range, as % of their mean": 14, "that resistivity along each axis, in r²SCAN": {"a": 59.5, "c": 19.5}, "that resistivity from the small cell, in r²SCAN": {"relaxed": 46.6, "relaxed, with spin–orbit coupling": 45.0}, "the relaxed defect, in r²SCAN": {"nearest atoms' distances from it, Å (and those of their sites in the perfect crystal)": ["2 Hf at 2.29 (1.93)", "1 Hf at 2.31 (1.91)", "2 Hf at 2.57 (2.59)"], "largest move of a host atom, Å": 0.39, "swelling of the crystal at a fixed number of sites, Å³, from the stress": 19.7}, "search": {"starts": 5, "of which ended in this form": 3, "next lowest ends, in r²SCAN": [{"eV higher, in the large cell": 0.09, "nearest atoms": {"Hf": 4}, "shortest distance, Å": 2.29}, {"eV higher, in the large cell": 0.16, "nearest atoms": {"Hf": 5}, "shortest distance, Å": 2.26}]}}, {"defect": "Cl bound to a vacancy on the Hf site", "the added resistivity in the dilute limit, in µΩ·cm per at.%, as a mean over directions": {"r²SCAN": 73.2, "PBEsol": 65.9, "RPBE": 69.9, "LAK": 80.5}, "the methods' range, as % of their mean": 20, "that resistivity along each axis, in r²SCAN": {"a": 93.8, "c": 32.1}, "that resistivity from the small cell, in r²SCAN": {"relaxed": 73.4, "with the host's atoms left on their sites": 70.3, "relaxed, with spin–orbit coupling": 80.2}, "the relaxed defect, in r²SCAN": {"nearest atoms' distances from it, Å (and those of their sites in the perfect crystal)": ["1 Hf at 2.45 (2.39)", "2 Hf at 2.54 (2.44)", "1 Hf at 2.87 (2.98)", "2 Si at 2.94 (2.81)"], "largest move of a host atom, Å": 0.13, "distance from the site's middle, Å": 1.03, "swelling of the crystal at a fixed number of sites, Å³, from the stress": 4.6}, "search": {"starts": 2, "of which ended in this form": 2}}, {"defect": "Cl on the Si site", "the added resistivity in the dilute limit, in µΩ·cm per at.%, as a mean over directions": {"r²SCAN": 16.0, "PBEsol": 14.0, "RPBE": 15.8, "LAK": 18.5}, "the methods' range, as % of their mean": 28, "that resistivity along each axis, in r²SCAN": {"a": 17.6, "c": 13.0}, "that resistivity from the small cell, in r²SCAN": {"relaxed": 15.9, "with the host's atoms left on their sites": 15.0, "relaxed, with spin–orbit coupling": 17.3}, "the relaxed defect, in r²SCAN": {"nearest atoms' distances from it, Å (and those of their sites in the perfect crystal)": ["2 Si at 2.78 (2.59)", "8 Hf at 2.81 (2.79)"], "largest move of a host atom, Å": 0.19, "swelling of the crystal at a fixed number of sites, Å³, from the stress": -0.4}, "search": {"starts": 2, "of which ended in this form": 2}}], "where it sits": {"about": "Each place's energy over the lowest one's, in eV, with any host atom that it replaces returned to the crystal. Vibrations are left out, and this doesn't say how much dissolves. The energies depend on the host's chemical potentials, and are given at the two outer bounds, where one of its own point defects costs nothing. A compound that forms a second phase first can stop an eV or more short of either. A functional is left out if those defects lack it, or if in it they would form by themselves. A place that is lowest at both bounds is lowest at any composition, and otherwise these don't settle it.", "at the bound that is rich in Hf": {"between the sites": {"r²SCAN": 4.48, "PBEsol": 4.09, "RPBE": 4.08}, "bound to a vacancy on the Hf site": {"r²SCAN": 5.62, "PBEsol": 5.23, "RPBE": 4.93}, "on the Si site": {"r²SCAN": 0.0, "PBEsol": 0.0, "RPBE": 0.0}}, "at the bound that is rich in Si": {"between the sites": {"r²SCAN": 1.07, "PBEsol": 0.87, "RPBE": 1.18}, "bound to a vacancy on the Hf site": {"r²SCAN": 0.0, "PBEsol": 0.0, "RPBE": 0.0}, "on the Si site": {"r²SCAN": 1.02, "PBEsol": 0.83, "RPBE": 1.16}}, "halfway between those": {"between the sites": {"r²SCAN": 2.27, "PBEsol": 2.06, "RPBE": 2.05}, "bound to a vacancy on the Hf site": {"r²SCAN": 2.3, "PBEsol": 2.2, "RPBE": 1.89}, "on the Si site": {"r²SCAN": 0.0, "PBEsol": 0.0, "RPBE": 0.0}}}, "series": ["The resistivity of Cl between the sites in conductors for wiring", "The resistivity of foreign atoms between the sites of Hf2Si", "The resistivity of Cl in place of an atom in conductors for wiring", "The resistivity of foreign atoms on the Hf site of Hf2Si", "The resistivity of foreign atoms on the Si site of Hf2Si"], "structures, in r²SCAN": {"crystal": {"primitive vectors, Å": [[0.0, 0.0, -5.1742], [3.278, -3.278, -2.5871], [-3.278, -3.278, 2.5871]], "atoms, Å": ["Hf 1.0281 -4.3061 -2.5871", "Hf -1.0281 -4.3061 0", "Hf -1.0281 -2.2499 -2.5871", "Hf 1.0281 -2.2499 -5.1742", "Si 0 0 -1.2936", "Si 0 0 -3.8807"], "supercell, in primitive vectors": [[4, -2, 2], [2, -2, -2], [2, 2, 2]]}, "Cl between the sites": {"place in the crystal, Å": [-0.899, -2.379, 0.0], "nearest atoms, from there": ["Cl 0 0 0", "Hf -0.201 -2.284 0", "Hf 2.284 0.201 0", "Hf -1.63 1.63 0", "Hf -0.157 0.157 -2.565", "Hf -0.157 0.157 2.565", "Si 0.919 2.476 -1.32", "Si 0.919 2.476 1.32", "Si -2.476 -0.919 1.32", "Si -2.476 -0.919 -1.32", "Hf 1.95 -1.95 -2.598", "Hf 1.95 -1.95 2.598", "Hf -1.339 -3.148 2.599", "Hf 3.148 1.339 -2.599", "Hf -1.339 -3.148 -2.599", "Hf 3.148 1.339 2.599", "Hf 3.156 -3.156 0", "Hf -1.368 3.431 2.597", "Hf -3.431 1.368 -2.597", "Hf -3.431 1.368 2.597", "Hf -1.368 3.431 -2.597", "Si 0.943 -4.253 1.338", "Si 0.943 -4.253 -1.338", "Si 4.253 -0.943 1.338", "Si 4.253 -0.943 -1.338"]}, "Cl bound to a vacancy on the Hf site": {"place in the crystal, Å": [1.028, -4.306, -2.587], "nearest atoms, from there": ["Cl -0.462 0.462 0.796", "Si -1.041 -2.231 -1.273", "Si 2.231 1.041 -1.273", "Si -1.078 -2.369 1.308", "Si 2.369 1.078 1.308", "Hf -2.087 2.087 -0.039", "Hf 1.162 -1.162 2.514", "Hf 1.193 -1.193 -2.558", "Hf 0.001 2.08 -2.653", "Hf -2.08 -0.001 -2.653", "Hf -2.113 -0.053 2.662", "Hf 0.053 2.113 2.662", "Hf 1.215 -3.304 0", "Hf 3.304 -1.215 0", "Hf 1.251 3.307 -0.023", "Hf -3.307 -1.251 -0.023", "Si -1.017 4.289 1.285", "Si -4.289 1.017 1.285", "Si -1.022 4.299 -1.298", "Si -4.299 1.022 -1.298", "Si -1.036 -2.26 -3.882", "Si 2.26 1.036 -3.882", "Si -1.041 -2.267 3.878", "Si 2.267 1.041 3.878", "Hf -2.077 -4.526 -0.012", "Hf 4.526 2.077 -0.012", "Hf 0.005 -0.005 5.142"]}, "Cl on the Si site": {"place in the crystal, Å": [0.0, 0.0, -1.294], "nearest atoms, from there": ["Cl 0 0 0", "Si 0 0 -2.779", "Si 0 0 2.779", "Hf -1.04 -2.245 -1.329", "Hf 1.04 2.245 -1.329", "Hf -1.04 2.245 1.329", "Hf 1.04 -2.245 1.329", "Hf 2.245 -1.04 -1.329", "Hf -2.245 -1.04 1.329", "Hf -2.245 1.04 -1.329", "Hf 2.245 1.04 1.329", "Hf 1.02 -4.29 -1.293", "Hf -1.02 -4.29 1.293", "Hf 1.02 4.29 1.293", "Hf -1.02 4.29 -1.293", "Hf -4.29 -1.02 -1.293", "Hf -4.29 1.02 1.293", "Hf 4.29 -1.02 1.293", "Hf 4.29 1.02 -1.293", "Hf 1.032 -2.261 -3.888", "Hf -1.032 2.261 -3.888", "Hf 1.032 2.261 3.888", "Hf -2.261 1.032 3.888", "Hf -1.032 -2.261 3.888", "Hf -2.261 -1.032 -3.888", "Hf 2.261 1.032 -3.888", "Hf 2.261 -1.032 3.888"]}}, "run_times": ["r²SCAN relaxation of the perfect crystal in our DFT code (6 atoms): 41 s on 8 vCPUs (AMD EPYC).", "r²SCAN relaxations from several starts, without symmetry, in our DFT code, 4 runs (96 to 97 atoms): 3,013 to 12,239 s each on 16 vCPUs (Intel Xeon).", "r²SCAN relaxation in our DFT code, in which at least one calculation stopped for want of memory, 5 runs: 149 to 510 s each on 16 vCPUs (AMD EPYC, AMD EPYC 9755, Intel Xeon, Intel Xeon 6975P-C).", "r²SCAN relaxation in our DFT code, 5 runs (192 to 193 atoms): 21 to 45 s each on one H100.", "r²SCAN search for lower electronic states in our DFT code, 2 runs (96 to 97 atoms): 3,395 to 4,207 s each on 16 vCPUs (AMD EPYC 9755, Intel Xeon).", "PBEsol stresses of the perfect crystal, for its volume, in our DFT code (6 atoms): 52 s on 8 vCPUs (AMD EPYC).", "PBEsol search for lower electronic states in our DFT code (97 atoms): 707 s on 16 vCPUs (AMD EPYC).", "RPBE stresses of the perfect crystal, for its volume, in our DFT code (6 atoms): 54 s on 8 vCPUs (AMD EPYC).", "RPBE search for lower electronic states in our DFT code, in which at least one calculation stopped for want of memory: 2,150 s on 16 vCPUs (Intel Xeon).", "RPBE search for lower electronic states in our DFT code (97 atoms): 27 s on one H100.", "r²SCAN residual resistivity in our DFT code, in which at least one calculation stopped for want of memory, 4 runs: 149 to 755 s each on 16 vCPUs (AMD EPYC 9755, Intel Xeon, Intel Xeon 6975P-C).", "r²SCAN residual resistivity in our DFT code, 4 runs (96 to 193 atoms): 21 to 46 s each on one H100.", "PBEsol residual resistivity in our DFT code, in which at least one calculation stopped for want of memory, 2 runs: 234 to 534 s each on 16 vCPUs (AMD EPYC, AMD EPYC 9755).", "PBEsol residual resistivity in our DFT code, 2 runs (192 to 193 atoms): 32 to 33 s each on one H100.", "RPBE residual resistivity in our DFT code, in which at least one calculation stopped for want of memory, 2 runs: 144 to 301 s each on 16 vCPUs (Intel Xeon, Intel Xeon Platinum 8375C).", "RPBE residual resistivity in our DFT code, 2 runs (192 to 193 atoms): 27 to 34 s each on one H100.", "LAK stresses of the perfect crystal, for its volume, in our DFT code (6 atoms): 79 s on 8 vCPUs (AMD EPYC).", "LAK residual resistivity in our DFT code, in which at least one calculation stopped for want of memory, 3 runs: 151 to 922 s each on 16 vCPUs (AMD EPYC 9755, Intel Xeon).", "LAK residual resistivity in our DFT code, 3 runs (192 to 193 atoms): 31 to 45 s each on one H100.", "r²SCAN residual resistivity in our DFT code, 4 runs (96 to 192 atoms): 373 to 1,485 s each on 16 vCPUs (AMD EPYC 9755, Intel Xeon 6975P-C).", "r²SCAN+SOC residual resistivity in our DFT code, in which at least one calculation stopped for want of memory, 3 runs: 3 to 238 s each on 16 vCPUs (AMD EPYC, AMD EPYC 9755, Intel Xeon 6975P-C).", "r²SCAN+SOC residual resistivity in our DFT code, 3 runs (96 to 97 atoms): 63 to 92 s each on one H100.", "r²SCAN single point on the perfect supercell in our DFT code, 2 runs (96 to 192 atoms): 45 to 100 s each on 16 vCPUs (AMD EPYC).", "PBEsol single point on the perfect supercell in our DFT code (192 atoms): 104 s on 16 vCPUs (AMD EPYC).", "RPBE single point on the perfect supercell in our DFT code (192 atoms): 92 s on 16 vCPUs (Intel Xeon).", "r²SCAN stresses of the perfect crystal, for its volume, in our DFT code (6 atoms): 52 s on 8 vCPUs (AMD EPYC).", "PBEsol search for lower electronic states in our DFT code, in which at least one calculation stopped for want of memory, 2 runs: 704 to 2,192 s each on 16 vCPUs (AMD EPYC, AMD EPYC 9755).", "PBEsol search for lower electronic states in our DFT code, 2 runs (96 atoms): 31 to 36 s each on one H100.", "RPBE search for lower electronic states in our DFT code, 2 runs (96 atoms): 994 to 1,486 s each on 16 vCPUs (AMD EPYC 9755, Intel Xeon).", "r²SCAN search for lower electronic states in our DFT code, in which at least one calculation stopped for want of memory: 3,931 s on 16 vCPUs (Intel Xeon).", "r²SCAN search for lower electronic states in our DFT code (96 atoms): 38 s on one H100.", "PBEsol residual resistivity in our DFT code (192 atoms): 753 s on 16 vCPUs (Intel Xeon 6975P-C).", "RPBE residual resistivity in our DFT code (192 atoms): 1,213 s on 16 vCPUs (AMD EPYC 9755)."]}